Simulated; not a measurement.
{"formula": "Ba3Ga3NbSi2O14", "space_group": "P321", "property": "lattice thermal conductivity", "of": {"temperature_K": 600}, "method": {"name": "the phonons' Boltzmann equation with three-phonon, four-phonon and isotope scattering, and wave-like tunnelling between branches, on forces from r²SCAN", "program": "The DFT code, phono3py 4.13 and FourPhonon 1.3, with our own scripts for the force constants", "known_error": "In our test of r²SCAN near 300 K on 7 crystals with such strongly damped phonons, it was typically a factor of 1.4 from the measured value, and mostly too low."}, "notes": ["The crystal is taken as perfectly ordered, and any mixing of its elements on one kind of site, as in a solid solution, would usually lower the conductivity, and greatly if their masses differ widely.", "The conductivity is a mean over directions, for the perfect lattice as it is at 0 K, whether or not that survives to this temperature.", "The force constants were fitted to the forces in 62 randomly displaced supercells, with Born charges found by perturbation theory with r²SCAN.", "The strongest bonds set the cubic forces' share, which says little of a loosely held atom.", "The carriers' medians are weighted by the heat that each mode carries, and that of the free path needn't be the product of the other two. These medians follow whichever modes still carry the heat, so more scattering can raise them.", "Branches are counted from the lowest at each wavevector.", "The phonons' mesh has 225 wavevectors, and a listed mode's share of the heat is that of all its equivalent wavevectors together. The modes nearest Γ also stand for the longer waves that the mesh misses, so their shares, and those of the lowest frequencies, depend on the mesh. The four-phonon rates are sampled at random, so the lifetime and share of a mode that is scattered mostly that way can be far off.", "Tunnelling between branches is in the conductivity, and is left out of the shares of the heat and of the medians.", "The grains' walls are taken to scatter every phonon. The values by axis within one grain have the bulk crystal's tunnelling.", "An element's sites are numbered in the order in which the structure lists them.", "Wavevectors q are in the reciprocal axes of the conventional cell.", "The remaining notes are on the crystal's structure and ground state.", "In a wide-gap oxide of Ti, V, Nb, Ta, Mo or W, the gap in r²SCAN is typically 0 to 15% below the measured edge of absorption, by our tests."], "caution": "Some of these results are doubtful; see the notes after them.", "values": {"conductivity_W_per_m_K": 1.6, "conductivity_by_axis_W_per_m_K": {"a": 1.5, "b": 1.5, "c": 1.9}, "isotopically_pure_conductivity_W_per_m_K": 1.6, "conductivity_in_100_nm_grains_W_per_m_K": 1.4, "conductivity_by_axis_within_one_100_nm_grain_W_per_m_K": {"a": 1.3, "b": 1.3, "c": 1.7}, "frequency_below_which_heat_is_carried_in_100_nm_grains_cm-1": {"50%": 50, "90%": 227}, "percent_of_heat_by_the_lowest_three_branches_in_100_nm_grains": 74, "lattice_thermal_diffusivity_mm2_per_s": 0.62, "isochoric_heat_capacity_MJ_per_m3_K": 2.64, "heat_carriers": {"median_free_path_nm": 15, "median_speed_km_per_s": 2.6, "median_lifetime_ps": 5.7, "percent_of_heat_capacity_that_carries_half_the_heat": 0.45}, "frequency_below_which_heat_is_carried_cm-1": {"50%": 46, "90%": 192}, "percent_of_heat_by_frequency_cm-1": {"0 to 50": 58, "50 to 100": 23, "100 to 150": 5, "150 to 200": 4, "200 to 250": 3, "250 to 300": 1, "300 to 350": 1, "over 350": 5}, "percent_of_heat_by_branch": {"1": 29, "2": 29, "3": 21, "4": 1, "5": 1, "6": 1, "7 to 69": 19}, "modes_that_carry_the_most_heat": [{"branch": 1, "at": "q = (1/5, 0, 0)", "equivalent_wavevectors": 6, "frequency_cm-1": 26, "speed_km_per_s": 2.7, "lifetime_ps": 19, "percent_of_heat": 8.4}, {"branch": 3, "at": "q = (1/5, 0, 0)", "equivalent_wavevectors": 6, "frequency_cm-1": 47, "speed_km_per_s": 4.6, "lifetime_ps": 5.8, "percent_of_heat": 7.4}, {"branch": 2, "at": "q = (1/5, 0, 0)", "equivalent_wavevectors": 6, "frequency_cm-1": 29, "speed_km_per_s": 3.1, "lifetime_ps": 10, "percent_of_heat": 6.1}, {"branch": 2, "at": "q = (0, 1/5, 1/9)", "equivalent_wavevectors": 6, "frequency_cm-1": 33, "speed_km_per_s": 2.8, "lifetime_ps": 12, "percent_of_heat": 4.6}, {"branch": 1, "at": "q = (1/5, 0, 1/9)", "equivalent_wavevectors": 6, "frequency_cm-1": 32, "speed_km_per_s": 2.6, "lifetime_ps": 13, "percent_of_heat": 4.2}, {"branch": 3, "at": "q = (0, 0, 1/9)", "equivalent_wavevectors": 2, "frequency_cm-1": 41, "speed_km_per_s": 5.5, "lifetime_ps": 8.5, "percent_of_heat": 4.2}, {"branch": 1, "at": "q = (0, 1/5, 1/9)", "equivalent_wavevectors": 6, "frequency_cm-1": 31, "speed_km_per_s": 2.4, "lifetime_ps": 12, "percent_of_heat": 3.5}, {"branch": 3, "at": "q = (1/5, 0, 1/9)", "equivalent_wavevectors": 6, "frequency_cm-1": 61, "speed_km_per_s": 4.5, "lifetime_ps": 3.4, "percent_of_heat": 3.3}], "heat_capacity_weighted_anharmonic_linewidth_percent_of_frequency": 5.6, "cubic_forces_at_classical_thermal_displacements_percent_of_harmonic": 22, "four_phonon_percent_of_heat_carrying_phonons_scattering": 16, "tunnelling_percent_of_conductivity": 35}, "structure": {"cell": {"a": 8.537, "c": 5.2}, "sites": [["Ba", "3e", 0.4305, 0, 0], ["Ga", "3f", 0.7438, 0, 0.5], ["Nb", "1a", 0, 0, 0], ["Si", "2d", "1/3", "2/3", 0.4805], ["O", "2d", "1/3", "2/3", 0.7872], ["O", "6g", 0.1096, 0.8925, 0.7737], ["O", "6g", 0.1758, 0.701, 0.3549]], "relaxed_in": "r²SCAN", "starting_structure": "a calculated one from the Materials Project"}, "ground_state": {"method": "r²SCAN", "program": "dft", "energy_above_hull_meV_per_atom": 0, "magnetic_order": "none"}, "notes_on_the_results": {"notes": ["The conductivity would be 13% higher without four-phonon scattering, and unchanged in the relaxation-time approximation.", "Our own correction for the longest sound waves, which phono3py's mesh samples poorly, gives 13% of the conductivity.", "Tunnelling isn't calculated again for the mean values without four-phonon scattering, with one isotope of each element and in grains, but is held at 0.57 W/(m K).", "By the fitted force constants, the lowest optical mode at Γ is 82 cm⁻¹, with 61% of its kinetic energy on O (58% on O3), 25% on Ba and 11% on Ga; and the lowest mode of the waves that double the cell, at M, is 55 cm⁻¹, with 35% of its kinetic energy on O (25% on O2), 28% on Ba, 17% on Nb and 16% on Ga.", "At 600 K its phonons are strongly damped. Heat then also shifts their frequencies, which is left out, and can change the value by a third or more.", "A separate calculation of its harmonic spectrum, by frozen waves, found no imaginary mode at its own wavevectors."]}, "run_times": {"this_property": ["Drawing of randomly displaced supercells: 2 s on 4 vCPUs (AMD EPYC).", "r²SCAN single point, 65 runs: from 16 s (69 atoms, 4 k-points) to 7.5 min (115 atoms, 2×2×2 k-mesh) on 4 vCPUs, summing to 57 min.", "r²SCAN single point (115 atoms, 2 k-points): 7 s on 16 vCPUs (AMD EPYC 9R45).", "r²SCAN DFPT permittivity and Born charges with their ground state (23 atoms, 36 k-points, further k-points of its own for the field's response): 52 s on 4 vCPUs (AMD EPYC 9R45).", "phono3py and FourPhonon, phonon Boltzmann transport with three-phonon scattering and randomly sampled four-phonon processes, after a fit of force constants to given forces (23 atoms, 225 three-phonon q-points): 3.6 min on 16 vCPUs (AMD EPYC).", "Together these used 4.8 vCPU-hours."]}}